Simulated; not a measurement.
{"formula": "C20H26N4NiO8", "space_group": "P-1", "property": "refractive index and optical absorption", "method": {"name": "r²SCAN+rVV10 by independent particles, moved to HSE06's gap, without excitons, local fields, phonons or spin–orbit coupling", "program": "dft"}, "notes": ["The onsets rest on HSE06's gap, which is too narrow in such crystals, and leave out excitons, which lower a real edge and so take back much of that error, or reverse it. In our two tests, that gap lay 0.3 and 0.4 eV above the measured edge of absorption.", "Coordinates of k are in the reciprocal axes of the conventional cell."], "caution": "Some of these results are doubtful; see the notes after them.", "values": {"refractive_index_at_long_wavelengths": 1.77, "electronic_permittivity": 3.13, "refractive_index_at_589_nm": 1.82, "refractive_index_at_589_nm_by_polarisation": {"at 43° from c": 1.54, "at 32° from b": 1.81, "at 40° from a": 2.08}, "birefringence_at_long_wavelengths": 0.468, "birefringence_at_589_nm": 0.541, "abbe_number": 20, "onset_of_direct_absorption_at_1_per_μm_eV": 4.02, "onset_above_band_gap_eV": 0.54, "onset_of_direct_absorption_at_10_per_μm_eV": 4.1, "direct_absorption_at_589_nm_per_μm": 0, "efficiency_of_an_ideal_solar_cell_0.5_μm_thick_by_direct_absorption_percent": 0.1}, "structure": {"cell": {"a": 6.253, "b": 6.863, "c": 12.391, "alpha": 91.02, "beta": 100.32, "gamma": 98.42}, "sites": [["N", "2i", 0.041, 0.7661, 0.471], ["N", "2i", 0.1989, 0.2126, 0.9709], ["H", "2i", 0.0083, 0.284, 0.6983], ["H", "2i", 0.073, 0.6963, 0.6317], ["H", "2i", 0.0589, 0.3665, 0.0516], ["H", "2i", 0.1115, 0.0738, 0.6564], ["H", "2i", 0.2143, 0.0909, 0.277], ["H", "2i", 0.2385, 0.547, 0.8207], ["H", "2i", 0.2529, 0.3131, 0.6411], ["H", "2i", 0.3501, 0.755, 0.4296], ["H", "2i", 0.2992, 0.9943, 0.4658], ["H", "2i", 0.3499, 0.416, 0.3412], ["H", "2i", 0.315, 0.7984, 0.1883], ["H", "2i", 0.3534, 0.8218, 0.5687], ["H", "2i", 0.4698, 0.3513, 0.9178], ["Ni", "1a", 0, 0, 0], ["C", "2i", 0.0481, 0.3029, 0.4447], ["C", "2i", 0.0915, 0.2258, 0.6372], ["C", "2i", 0.2743, 0.8385, 0.4844], ["C", "2i", 0.2815, 0.8526, 0.871], ["C", "2i", 0.3362, 0.69, 0.818], ["C", "2i", 0.3624, 0.2121, 0.9199], ["C", "2i", 0.3569, 0.1043, 0.238], ["C", "2i", 0.409, 0.0409, 0.8678], ["C", "2i", 0.4114, 0.9431, 0.187], ["C", "2i", 0.4846, 0.2902, 0.2353], ["O", "2i", 0.1131, 0.8247, 0.9218], ["O", "2i", 0.1845, 0.3975, 0.0128], ["O", "2i", 0.2471, 0.3606, 0.4494], ["O", "2i", 0.4389, 0.453, 0.2832]], "relaxed_in": "r²SCAN+rVV10", "starting_structure": "a measured one from the Crystallography Open Database"}, "ground_state": {"method": "r²SCAN+rVV10", "program": "dft", "energy_above_hull_meV_per_atom": 228, "magnetic_order": "none"}, "notes_on_the_results": {"notes": ["The shift to HSE06's gap, of 1.65 eV, is probably set by d or f levels. It would then be false for the other transitions, and this spectrum far from the real one.", "Every transition is moved up by 1.65 eV, which makes the least direct gap 3.48 eV, as in HSE06. That is also its band gap.", "The transition across r²SCAN+rVV10's least direct gap, at the zone-boundary point k = (0, 0, 0.5), is forbidden or nearly so: its Kane energy 2|p|²/m is under 0.01 eV. The first transition at that point whose mean Kane energy is 1 eV or more lies 1.61 eV higher.", "Direct absorption that is under 1 per μm, but can still matter in a thick piece, begins at the least direct gap of 3.48 eV.", "Some polarisation reaches 1 per μm at 3.93 eV, and each has done so by 4.38 eV. But they don't all reach it at once until 4.86 eV.", "Up to 10 eV, the mean ε₂, smoothed by 0.1 eV, has 8 peaks, of which the lowest in energy and the most prominent are 1.6 at 4.2 eV, 4.0 at 5.2 eV, 2.5 at 6.3 eV and 3.3 at 7.0 eV.", "If this gap lies between the filled and the empty d levels of Ni, HSE06 may overstate it, since in pyrite it sets such levels over 1 eV farther apart than GW does (Zhang and Jiang, 2021, Front. Chem. 9, 747972). The onsets would then be too high, and the index too low.", "The remaining notes are on the crystal's structure and ground state.", "The crystal's relaxation moved far from the starting structure.", "Its volume ends 9% smaller than in the measured structure from which it began. The calculation leaves out thermal and zero-point expansion.", "In our tests on crystals of molecules, so narrow a gap in r²SCAN+rVV10 was typically 40 to 50% narrower than HSE06's."], "on_the_method": {"known_error": "In our test on pyrite, in which so large a shift was set by d levels, this method put the edge of absorption over 1 eV too high."}}, "run_times": {"this_property": ["HSE06 single point with band energies (59 atoms, 24 k-points, bands at 4 k-points): 56 s on 32 vCPUs (Intel Xeon).", "r²SCAN+rVV10 single point with independent-particle optics (59 atoms, 32 k-points, 234 bands, k·p interpolation between the k-points): 81 s on 16 vCPUs (Intel Xeon).", "r²SCAN+rVV10 single point with independent-particle optics (59 atoms, 32 k-points, 1 k-point for the optics, 80 empty bands): 45 s on 16 vCPUs (Intel Xeon).", "Together these used 63 vCPU-minutes."]}}